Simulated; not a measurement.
{"formula": "BiTe2Br4", "space_group": "P-1", "property": "surface energy and band edges", "of": {"face": "(-1 1 1)", "termination": "Br, with Br at 0.95 Å and Br at 1.04 Å beneath it as cut"}, "method": {"name": "r²SCAN+rVV10 on a slab, with HSE06 for the band edges that are marked so", "program": "dft", "known_error": "In our tests on ten faces, ionisation energies were on average 0.4 eV off in HSE06 and 0.8 in r²SCAN, and up to 1.1 and 1.7 too low (MgO), and seven faces' affinities 0.3 and 0.4 eV off on average, and up to 0.9 and 1.2; the surface energy is untested."}, "notes": ["Layers, chains or molecules can stay where the learned potential left them, with forces under the limit, so the outer atoms' moves are unsure.", "The cut parts a slightly buckled plane of atoms, and a face that ends in the whole plane can have very different values.", "The cut breaks 2.0 Bi–Br (3.11 Å) bonds per nm², for the two new faces together.", "The slab is bare and stoichiometric. A learned potential (PET-OMat) chose its cut and starting positions, from which r²SCAN+rVV10 relaxed it, with its middle held. A reconstruction may have been missed."], "caution": "The crystal's structure or ground state is in some doubt; see the notes after the results.", "structure": {"cell": {"a": 7.179, "b": 7.677, "c": 9.169, "alpha": 93.23, "beta": 102.15, "gamma": 93.12}, "sites": [["Bi", "2i", 0.2156, 0.4068, 0.3854], ["Te", "2i", 0.2676, 0.8679, 0.0112], ["Te", "2i", 0.3878, 0.0459, 0.7999], ["Br", "2i", 0.0556, 0.0654, 0.3215], ["Br", "2i", 0.1337, 0.4452, 0.7052], ["Br", "2i", 0.2966, 0.4149, 0.113], ["Br", "2i", 0.4288, 0.7533, 0.4629]], "relaxed_in": "r²SCAN+rVV10", "starting_structure": "a calculated one from the Materials Project", "slab": {"atoms": 70, "thickness_A": 24.2, "surface_cell": {"a": 10.22, "b": 10.39, "gamma": 73.2}}}, "values": {"surface_energy_J_per_m2": 0.18, "ionisation_energy_eV": 6.75, "electron_affinity_eV": 5.65, "ionisation_energy_hse06_eV": 7.04, "electron_affinity_hse06_eV": 5.61, "gap_at_face_eV": 1.1, "tensile_surface_stress_averaged_over_directions_N_per_m": 0.2, "outer_atoms_move_out_from_slab_middle_A": {"Br": -0.09}}, "ground_state": {"method": "r²SCAN+rVV10", "program": "dft", "energy_above_hull_meV_per_atom": 18, "magnetic_order": "none"}, "notes_on_the_results": {"notes": ["The values leave out spin–orbit coupling, which takes the crystal's gap from 1.10 to 1.09 eV, and can move both band edges.", "The remaining notes are on the crystal's structure and ground state.", "Spin–orbit coupling narrows the gap in r²SCAN+rVV10 little, if at all. In our tests on such compounds of Pb, Bi or Po, that gap was typically 20 to 30% narrower than HSE06's, which may itself be too wide."]}, "run_times": {"this_property": ["The learned potential PET-OMat, first guess at the structure, which DFT may not use (14 atoms): 13 s on 4 vCPUs (Intel Xeon).", "The learned potential PET-OMat, screening and relaxations of candidate slabs, 3 runs (at most 128 atoms): from 52 s (1 face) to 6.6 min (14 faces) on 16 vCPUs (AMD EPYC), summing to 8.5 min.", "r²SCAN+rVV10 relaxation in a fixed cell, 6 runs (cell with vacuum): from 30 s (28 atoms, 6 k-points, 6 steps) to 67 s (42 atoms, 6 k-points, 9 steps) on 16 vCPUs (AMD EPYC), summing to 5.3 min.", "r²SCAN+rVV10 single point, 14 runs: from 8 s (14 atoms, 36 k-points) to 2.7 min (42 atoms, 48 k-points, cell with vacuum) on 16 vCPUs (AMD EPYC), summing to 7.9 min.", "r²SCAN+rVV10 single point, 2 runs (14 atoms): 18 s (20 k-points) and 20 s (24 k-points) on 4 vCPUs (AMD EPYC).", "r²SCAN+rVV10 single point with band energies, 4 runs: from 9 s (14 atoms, 36 k-points, bands at 1 k-point) to 91 s (70 atoms, 4 k-points, bands at 14 k-points, cell with vacuum) on 16 vCPUs (AMD EPYC), summing to 3.3 min.", "r²SCAN+rVV10 single point with band energies (14 atoms, 18 k-points, bands at 1 k-point): 16 s on 4 vCPUs (AMD EPYC).", "HSE06 single point with band energies (14 atoms, 36 k-points, bands at 5 k-points): 30 s on 32 vCPUs (AMD EPYC).", "HSE06 single point, 3 runs (4 k-points, cell with vacuum): from 55 s (28 atoms) to 1.9 min (42 atoms) on 16 vCPUs (AMD EPYC), summing to 3.9 min.", "Together these used 8.1 vCPU-hours.", "These runs were for 4 cuts of its faces together."]}}